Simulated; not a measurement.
{"formula": "Cs2Gd2TeS3", "space_group": "P3m1", "property": "magnetic ground state among collinear orders", "method": {"name": "r²SCAN+rVV10", "program": "dft", "known_error": "On compounds whose moments are Gd's in our tests, it told rightly whether a magnet has a net moment or is an antiferromagnet in 74 of 88, and gave a net moment to 14 of the 68 antiferromagnets. Its competing phases and elements may have used any of our builds. Put on one zero, their energies agreed within 0.13 meV per atom in nine of ten, but about one magnetic run in fifty ended in another state."}, "notes": ["The moments are spins alone, and a site's is that within a sphere whose radius is about 0.4 of its atom's shortest bond.", "A label such as Gd1 counts that element's sites, in the structure's order.", "The values with spin–orbit coupling rest on a further run, with no atom moved and the spins started along c. All the others leave it out.", "The gap in r²SCAN+rVV10 is typically 20 to 30% too narrow, by our tests.", "With spin–orbit coupling a gap in r²SCAN+rVV10 is usually too narrow, so it needn't be nearer the real one than the gap without.", "The nearest spins form triangles, whose three spins can't all be opposed. So a non-collinear order, which this search leaves out, may be lower."], "caution": "Some of these results are doubtful; see the notes after them.", "structure": {"cell": {"a": 4.197, "c": 16.502}, "sites": [["Cs", "1a", 0, 0, 0], ["Cs", "1b", "1/3", "2/3", 0.4786], ["Gd", "1c", "2/3", "1/3", 0.2391], ["Gd", "1c", "2/3", "1/3", 0.7618], ["Te", "1a", 0, 0, 0.6476], ["S", "1a", 0, 0, 0.3262], ["S", "1b", "1/3", "2/3", 0.1514], ["S", "1b", "1/3", "2/3", 0.847]], "relaxed_in": "r²SCAN+rVV10", "starting_structure": "a calculated one from the Open Quantum Materials Database"}, "values": {"magnetic_order": "antiferromagnetic", "kind_of_order_is_decided_in_this_method": false, "net_moment_μB_per_formula_unit": 0.0, "site_moments_μB": {"Gd1": [6.98, -6.98], "Gd2": [6.98, -6.98]}, "with_spin_orbit": {"sizes_of_spin_moments_μB": {"Gd": 6.95}}, "without_it_on_the_same_k_points": {"sizes_of_spin_moments_μB": {"Gd": 6.98}}, "list_of_orders": [{"order": "the ground state's order (spins opposed in 2/3 of the Gd1–Gd1 pairs at 4.20 Å, 2/3 of the Gd2–Gd2 pairs at 4.20 Å, all of the Gd1–Gd2 pairs at 7.88 Å and all at 8.63 Å)", "energy_meV_per_magnetic_atom": -1.8}, {"order": "spins opposed in 2/3 of the Gd1–Gd1 pairs at 4.20 Å, 2/3 of the Gd2–Gd2 pairs at 4.20 Å, none of the Gd1–Gd2 pairs at 7.88 Å and all at 8.63 Å", "energy_meV_per_magnetic_atom": -1.8}, {"order": "spins opposed in 2/3 of the Gd1–Gd1 pairs at 4.20 Å, 2/3 of the Gd2–Gd2 pairs at 4.20 Å, all of the Gd1–Gd2 pairs at 7.88 Å and none at 8.63 Å", "energy_meV_per_magnetic_atom": -1.8}, {"order": "parallel spins", "energy_meV_per_magnetic_atom": 0}]}, "ground_state": {"method": "r²SCAN+rVV10", "program": "dft", "energy_above_hull_meV_per_atom": 25}, "notes_on_the_results": {"notes": ["By their coarse meshes of k-points, the list's energies can be several meV off.", "The magnetic order is undecided, since the lowest states are too close to rank with confidence. One of them has a net moment of 7.0 μB per formula unit, and the values are for another. Spins are opposed in 2/3 of the Gd1–Gd1 pairs at 4.20 Å and in 2/3 of the Gd2–Gd2 pairs at 4.20 Å. The spins form alternating (012) layers, 3.3 Å apart.", "This is the lowest state found from ten collinear starts. The list's distances and energies, per Gd, are from rougher runs with fewer k-points, on the structure relaxed from parallel spins. With the full k-points, and relaxed only where that promised a gain, this state lies 1.6 meV per Gd below parallel spins. Relaxing this order promised next to no gain, so its structure is the one to which the parallel start relaxed. The gap depends on the order: in r²SCAN+rVV10 and on the same k-points, another state, with a net moment of 7.0 μB per formula unit, has a gap that is 0.21 eV narrower. In the rougher runs, an opposed order at −1.8 meV per Gd has a gap in r²SCAN+rVV10 that is 0.27 eV wider than parallel spins'. The list leaves out further states, from −1.8 up."]}}